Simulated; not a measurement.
{"formula": "Ca3Pa2MgP6", "space_group": "C2/m", "property": "orbital make-up of the electronic states", "method": {"name": "r²SCAN, with Löwdin's projections of the states", "program": "our DFT code", "known_error": "In our tests on 61 crystals, our DFT code and VASP agreed within 0.05 eV on a centre and 1 point on a share nine times in ten, but another choice of orbitals often changes a share by 10 to 60% of itself, and typically moves a centre by 0.1 eV, or by 0.3 for an early metal's d and 0.7 for a metal's p."}, "notes": ["Our DFT code projects the states on free atoms' orbitals, made orthogonal by Löwdin's method, and our own script averages over energy, so counts and shares are approximate.", "A shell's centre is the mean energy of the middle 80% of its filled states, over all its element's atoms, and its marks are the means around their 10% and 90% points. Its count includes its share of the bonds, so a formally empty shell has one too.", "Energies are from the valence-band top, and states are counted down to −12 eV, or −17 for Pa 6d and P 3p. A shell may have gaps between its marks, so its centre is a mean and needn't be a level. Weight in a distant band can pull a mark far out, and the centre too.", "In reality the 5f states of Pa are much changed by spin–orbit coupling and by correlation, which are left out, so their figures are only a rough guide.", "The shares of the highest filled and the lowest empty state are means over any states that are degenerate with them. Those within 0.3 eV can differ, since a flatter band nearby can outweigh that state.", "The rest of the states lies in shells that aren't named, such as most elements' outer s, or in no orbital, as between the atoms. Most metals' empty p shells aren't projected on, so their neighbours' counts and shares take in part of that weight.", "The empty d shell of Ca is projected on for the shares, and not for the counts.", "The d shells of Ca and Pa are wide enough to take in part of the neighbours' states, so their weight in the filled states can be too high.", "The remaining notes are on the crystal's structure and ground state.", "Few compounds of Pa have been made, so a missing competing phase is likelier than usual.", "The gap in r²SCAN is typically 20 to 30% too narrow, by our tests."], "structure": {"cell": {"a": 6.993, "b": 12.102, "c": 7.04, "beta": 109.26}, "sites": [["Ca", "2a", 0, 0, 0], ["Ca", "4g", 0, 0.336, 0], ["Pa", "4h", 0, 0.1672, 0.5], ["Mg", "2d", 0, 0.5, 0.5], ["P", "4i", 0.2349, 0, 0.7295], ["P", "8j", 0.247, 0.3292, 0.728]], "relaxed_in": "r²SCAN", "starting_structure": "a calculated one from the Alexandria database"}, "values": {"filled_shells": {"Pa 6d": {"electrons_per_atom": 3.0, "centre_eV": null, "lower_mark_eV": null, "upper_mark_eV": -0.8}, "Pa 5f": {"electrons_per_atom": 1.6, "centre_eV": -0.62, "lower_mark_eV": -2.7, "upper_mark_eV": -0.1}, "P 3p": {"electrons_per_atom": 4.2, "centre_eV": -1.27, "lower_mark_eV": -2.7, "upper_mark_eV": -0.2}}, "shares_within_0.3_eV_of_the_valence_band_top_percent": {"P 3p": 67, "Pa 5f": 21, "Ca 3d": 7, "Pa 6d": 3, "the rest": 3}, "shares_within_0.3_eV_of_the_conduction_band_bottom_percent": {"Pa 5f": 44, "Pa 6d": 26, "Ca 3d": 20, "P 3p": 4, "the rest": 5}, "shares_of_the_highest_filled_state_percent": {"P 3p": 53, "Pa 5f": 45, "Ca 3d": 1, "the rest": 1}, "shares_of_the_lowest_empty_state_percent": {"Pa 6d": 44, "Ca 3d": 34, "Pa 5f": 10, "P 3p": 5, "the rest": 7}}, "ground_state": {"method": "r²SCAN", "program": "our DFT code", "energy_above_hull_meV_per_atom": 30, "magnetic_order": "none"}, "repeats": [{"of": "the analysis of the shells", "report": ["Where the record gives no value, any figure that this repeat has for it isn't a value either.", "Our own script projected VASP's r²SCAN states of our DFT code's structure on free atoms' orbitals, made orthogonal by Löwdin's method, so counts and shares are approximate.", "Filled states per atom, of the shells that this analysis covers, with their centre, and in brackets their mean energies around the 10% and the 90% mark: Pa 6d, 3.0 electrons at −3.07 eV (−8.91 to −0.78); Pa 5f, 1.6 electrons at −0.63 eV (−2.79 to −0.11); P 3p, 4.1 electrons at −1.26 eV (−2.72 to −0.22).", "Energies are from the valence-band top, and states are counted down to −12 eV, or −17 for Pa 6d and P 3p. A shell may have gaps between its marks, and a little weight in a distant band can pull either one far out. The d shell of Pa is wide enough to take in part of its neighbours' states, so its count can be too high.", "In reality the 5f states of Pa are much changed by spin–orbit coupling and by correlation, which are left out, so their figures are only a rough guide."]}, {"of": "the analysis of the band edges", "report": ["Where the record gives no value, any figure that this repeat has for it isn't a value either.", "Our own script projected VASP's r²SCAN states of our DFT code's structure on free atoms' orbitals, made orthogonal by Löwdin's method, so counts and shares are approximate.", "States within 0.3 eV of the valence-band top: 67% P 3p, 21% Pa 5f, 7% Ca 3d, 2% Pa 6d and 3% in other orbitals. The highest filled state itself is 53% P 3p, 45% Pa 5f and 1% Ca 3d. The d shell of Ca is wide enough to take in part of its neighbours' states, so its share can be too high.", "States within 0.3 eV of the conduction-band bottom: 45% Pa 5f, 26% Pa 6d, 20% Ca 3d, 4% P 3p and 5% in other orbitals. The lowest empty state itself is 44% Pa 6d, 34% Ca 3d, 10% Pa 5f, 4% P 3p and 7% in other orbitals.", "The analysis covers only Ca 3d, Pa 6d, Pa 5f and P 3p, so any other shell, such as the s of Ca, Pa and Mg, counts among the other orbitals, however large its part.", "In reality the 5f states of Pa are much changed by spin–orbit coupling and by correlation, which are left out, so their figures are only a rough guide."]}], "notes_on_the_results": {"notes": ["Part of Pa 6d lies far down, among the s bands, which pull its lower mark down to −8.9 eV, and can pull its centre too, which comes out at −3.03 eV, so neither is given as a value."]}, "run_times": {"this_property": ["Our DFT code, r²SCAN single point with density of states, 2 runs (12 atoms, 100 k-points, 900-point k-mesh for the density of states): 46 to 85 s each on 16 vCPUs (Intel Xeon).", "Of these, the runs added for the analysis of the shells (methods run: r²SCAN) used 23 vCPU-minutes.", "Of these, the runs added for the analysis of the band edges (methods run: r²SCAN) used 12 vCPU-minutes.", "A calculation may also rest on runs that weren't added for it."]}}